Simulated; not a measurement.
{"series": "Responses to fields and strains: Wurtzites with 8 Y on cation sites, in a cell of 48 formula units, as a film at -1% strain", "what_changes": "the host", "about": "These values are gathered from the members' own records, and the series may have further members that aren't given here. A pair of members is compared in the methods that have both. The methods disagree on it if two put it in opposite orders, each by more than any stated margin, and it's otherwise too close to tell if one is within that margin. Signs are counted likewise. A percentage is null where the mean size is within the margin. Agreement between methods doesn't show that they're right.", "quantities": [{"quantity": "the wurtzite phase's static permittivity along c", "methods_and_checks": [{"for": ["AlN", "Al0.75Sc0.25N", "Al0.67Sc0.33N"], "about": "DFT, for one domain at 0 K, from structures that the learned potential PET-MAD proposed. Each functional has its own relaxations. Against measurements, the static permittivity of stress-free cells in r²SCAN+rVV10 had errors of −35 to +15% (9 values) in AlN and its alloys."}, {"for": ["GaN"], "about": "DFT, for one domain at 0 K, from structures that the learned potential PET-MAD proposed. Each functional has its own relaxations. Against measurements, the static permittivity of stress-free cells in r²SCAN+rVV10 had errors of +0 to +1% (2 values) in GaN."}], "members": [{"member": "AlN", "r²SCAN+rVV10": 11.05, "r²SCAN": 11.11, "PBEsol": 11.76, "LDA": 11.48}, {"member": "GaN", "r²SCAN+rVV10": 12.2, "r²SCAN": 12.31, "PBEsol": 12.89, "LDA": 12.43}, {"member": "Al0.75Sc0.25N", "r²SCAN+rVV10": 13.7, "r²SCAN": 13.73, "PBEsol": 14.64, "LDA": 14.42}, {"member": "Al0.67Sc0.33N", "r²SCAN+rVV10": 14.76, "r²SCAN": 14.7, "PBEsol": 15.95, "LDA": 15.84}], "agreement": {"margin": 0.05, "all methods": {"on_each_member's_sign": {"agree": 4, "disagree": 0}, "on_each_pair's_order": {"agree": 6, "disagree": 0}}, "r²SCAN against r²SCAN+rVV10": {"on_each_member's_sign": {"agree": 4, "disagree": 0}, "on_each_pair's_order": {"agree": 6, "disagree": 0}, "mean_difference": 0.035, "mean_absolute_difference_as_percent_of_the_mean_size": 0.5, "mean_absolute_difference_in_changes_between_members_as_percent_of_their_mean_size": 4.3}, "PBEsol against r²SCAN+rVV10": {"on_each_member's_sign": {"agree": 4, "disagree": 0}, "on_each_pair's_order": {"agree": 6, "disagree": 0}, "mean_difference": 0.883, "mean_absolute_difference_as_percent_of_the_mean_size": 6.8, "mean_absolute_difference_in_changes_between_members_as_percent_of_their_mean_size": 13.7}, "LDA against r²SCAN+rVV10": {"on_each_member's_sign": {"agree": 4, "disagree": 0}, "on_each_pair's_order": {"agree": 6, "disagree": 0}, "mean_difference": 0.615, "mean_absolute_difference_as_percent_of_the_mean_size": 4.8, "mean_absolute_difference_in_changes_between_members_as_percent_of_their_mean_size": 22.5}}}, {"quantity": "the wurtzite phase's e33, in C/m²", "methods_and_checks": [{"for": ["AlN", "Al0.75Sc0.25N", "Al0.67Sc0.33N"], "about": "DFT, for one domain at 0 K, from structures that the learned potential PET-MAD proposed. Each functional has its own relaxations. Against measurements, the constants e of stress-free cells in r²SCAN+rVV10 had errors of −13 to +24% (14 values) in AlN and its alloys."}, {"for": ["GaN"], "about": "DFT, for one domain at 0 K, from structures that the learned potential PET-MAD proposed. Each functional has its own relaxations. This quantity wasn't checked against measurements in GaN."}], "members": [{"member": "AlN", "r²SCAN+rVV10": 1.59, "r²SCAN": 1.54, "PBEsol": 1.68, "LDA": 1.75}, {"member": "GaN", "r²SCAN+rVV10": 1.13, "r²SCAN": 1.07, "PBEsol": 1.11, "LDA": 1.18}, {"member": "Al0.75Sc0.25N", "r²SCAN+rVV10": 2.27, "r²SCAN": 2.18, "PBEsol": 2.42, "LDA": 2.56}, {"member": "Al0.67Sc0.33N", "r²SCAN+rVV10": 2.62, "r²SCAN": 2.51, "PBEsol": 2.84, "LDA": 3.01}], "agreement": {"margin": 0.015, "all methods": {"on_each_member's_sign": {"agree": 4, "disagree": 0}, "on_each_pair's_order": {"agree": 6, "disagree": 0}}, "r²SCAN against r²SCAN+rVV10": {"on_each_member's_sign": {"agree": 4, "disagree": 0}, "on_each_pair's_order": {"agree": 6, "disagree": 0}, "mean_difference": -0.0775, "mean_absolute_difference_as_percent_of_the_mean_size": 4.1, "mean_absolute_difference_in_changes_between_members_as_percent_of_their_mean_size": 4.1}, "PBEsol against r²SCAN+rVV10": {"on_each_member's_sign": {"agree": 4, "disagree": 0}, "on_each_pair's_order": {"agree": 6, "disagree": 0}, "mean_difference": 0.11, "mean_absolute_difference_as_percent_of_the_mean_size": 6.3, "mean_absolute_difference_in_changes_between_members_as_percent_of_their_mean_size": 15.1}, "LDA against r²SCAN+rVV10": {"on_each_member's_sign": {"agree": 4, "disagree": 0}, "on_each_pair's_order": {"agree": 6, "disagree": 0}, "mean_difference": 0.222, "mean_absolute_difference_as_percent_of_the_mean_size": 11.7, "mean_absolute_difference_in_changes_between_members_as_percent_of_their_mean_size": 22.3}}}, {"quantity": "the wurtzite phase's d33 with its plane clamped, in pm/V", "methods_and_checks": [{"for": ["AlN", "Al0.75Sc0.25N", "Al0.67Sc0.33N"], "about": "DFT, for one domain at 0 K, from structures that the learned potential PET-MAD proposed. Each functional has its own relaxations. Against measurements, the constants d of stress-free cells in r²SCAN+rVV10 had errors of −22 to +28% (9 values) in AlN and its alloys."}, {"for": ["GaN"], "about": "DFT, for one domain at 0 K, from structures that the learned potential PET-MAD proposed. Each functional has its own relaxations. This quantity wasn't checked against measurements in GaN."}], "members": [{"member": "AlN", "r²SCAN+rVV10": 5.13, "r²SCAN": 4.98, "PBEsol": 5.9, "LDA": 5.89}, {"member": "GaN", "r²SCAN+rVV10": 3.76, "r²SCAN": 3.59, "PBEsol": 3.9, "LDA": 3.91}, {"member": "Al0.75Sc0.25N", "r²SCAN+rVV10": 10.84, "r²SCAN": 10.37, "PBEsol": 12.89, "LDA": 13.19}, {"member": "Al0.67Sc0.33N", "r²SCAN+rVV10": 14.39, "r²SCAN": 13.59, "PBEsol": 17.67, "LDA": 18.29}], "agreement": {"margin": 0.05, "all methods": {"on_each_member's_sign": {"agree": 4, "disagree": 0}, "on_each_pair's_order": {"agree": 6, "disagree": 0}}, "r²SCAN against r²SCAN+rVV10": {"on_each_member's_sign": {"agree": 4, "disagree": 0}, "on_each_pair's_order": {"agree": 6, "disagree": 0}, "mean_difference": -0.398, "mean_absolute_difference_as_percent_of_the_mean_size": 4.7, "mean_absolute_difference_in_changes_between_members_as_percent_of_their_mean_size": 6.0}, "PBEsol against r²SCAN+rVV10": {"on_each_member's_sign": {"agree": 4, "disagree": 0}, "on_each_pair's_order": {"agree": 6, "disagree": 0}, "mean_difference": 1.56, "mean_absolute_difference_as_percent_of_the_mean_size": 18.3, "mean_absolute_difference_in_changes_between_members_as_percent_of_their_mean_size": 28.5}, "LDA against r²SCAN+rVV10": {"on_each_member's_sign": {"agree": 4, "disagree": 0}, "on_each_pair's_order": {"agree": 6, "disagree": 0}, "mean_difference": 1.79, "mean_absolute_difference_as_percent_of_the_mean_size": 21.0, "mean_absolute_difference_in_changes_between_members_as_percent_of_their_mean_size": 34.1}}}, {"quantity": "the wurtzite phase's thickness coupling kt², in %", "methods_and_checks": [{"for": ["AlN", "Al0.75Sc0.25N", "Al0.67Sc0.33N"], "about": "DFT, for one domain at 0 K, from structures that the learned potential PET-MAD proposed. Each functional has its own relaxations. Against measurements, the coupling of stress-free cells in r²SCAN+rVV10 had errors of −4 to +94% (7 values) in AlN and its alloys."}, {"for": ["GaN"], "about": "DFT, for one domain at 0 K, from structures that the learned potential PET-MAD proposed. Each functional has its own relaxations. This quantity wasn't checked against measurements in GaN."}], "members": [{"member": "AlN", "r²SCAN+rVV10": 7.7, "r²SCAN": 7.2, "PBEsol": 8.7, "LDA": 9.2}, {"member": "GaN", "r²SCAN+rVV10": 3.8, "r²SCAN": 3.4, "PBEsol": 3.7, "LDA": 4.0}, {"member": "Al0.75Sc0.25N", "r²SCAN+rVV10": 16.9, "r²SCAN": 15.7, "PBEsol": 19.4, "LDA": 20.9}, {"member": "Al0.67Sc0.33N", "r²SCAN+rVV10": 22.4, "r²SCAN": 20.8, "PBEsol": 26.2, "LDA": 28.2}], "agreement": {"margin": 0.15, "all methods": {"on_each_member's_sign": {"agree": 4, "disagree": 0}, "on_each_pair's_order": {"agree": 6, "disagree": 0}}, "r²SCAN against r²SCAN+rVV10": {"on_each_member's_sign": {"agree": 4, "disagree": 0}, "on_each_pair's_order": {"agree": 6, "disagree": 0}, "mean_difference": -0.925, "mean_absolute_difference_as_percent_of_the_mean_size": 7.3, "mean_absolute_difference_in_changes_between_members_as_percent_of_their_mean_size": 6.6}, "PBEsol against r²SCAN+rVV10": {"on_each_member's_sign": {"agree": 4, "disagree": 0}, "on_each_pair's_order": {"agree": 6, "disagree": 0}, "mean_difference": 1.8, "mean_absolute_difference_as_percent_of_the_mean_size": 14.6, "mean_absolute_difference_in_changes_between_members_as_percent_of_their_mean_size": 20.3}, "LDA against r²SCAN+rVV10": {"on_each_member's_sign": {"agree": 4, "disagree": 0}, "on_each_pair's_order": {"agree": 6, "disagree": 0}, "mean_difference": 2.88, "mean_absolute_difference_as_percent_of_the_mean_size": 22.6, "mean_absolute_difference_in_changes_between_members_as_percent_of_their_mean_size": 29.7}}}, {"quantity": "the wurtzite phase's C33, in GPa", "methods_and_checks": [{"for": ["AlN", "Al0.75Sc0.25N", "Al0.67Sc0.33N"], "about": "DFT, for one domain at 0 K, from structures that the learned potential PET-MAD proposed. Each functional has its own relaxations. Against measurements, the stiffness of stress-free cells in r²SCAN+rVV10 had errors of −16 to +14% (19 values) in AlN and its alloys."}, {"for": ["GaN"], "about": "DFT, for one domain at 0 K, from structures that the learned potential PET-MAD proposed. Each functional has its own relaxations. Against measurements, the stiffness of stress-free cells in r²SCAN+rVV10 had errors of −2 to +5% (5 values) in GaN."}], "members": [{"member": "AlN", "r²SCAN+rVV10": 309.0, "r²SCAN": 309.0, "PBEsol": 284.0, "LDA": 297.0}, {"member": "GaN", "r²SCAN+rVV10": 301.0, "r²SCAN": 298.0, "PBEsol": 285.0, "LDA": 303.0}, {"member": "Al0.75Sc0.25N", "r²SCAN+rVV10": 209.0, "r²SCAN": 211.0, "PBEsol": 188.0, "LDA": 194.0}, {"member": "Al0.67Sc0.33N", "r²SCAN+rVV10": 182.0, "r²SCAN": 185.0, "PBEsol": 161.0, "LDA": 165.0}], "agreement": {"margin": 1.5, "all methods": {"on_each_member's_sign": {"agree": 4, "disagree": 0}, "on_each_pair's_order": {"agree": 5, "disagree": 1}}, "r²SCAN against r²SCAN+rVV10": {"on_each_member's_sign": {"agree": 4, "disagree": 0}, "on_each_pair's_order": {"agree": 6, "disagree": 0}, "mean_difference": 0.5, "mean_absolute_difference_as_percent_of_the_mean_size": 0.8, "mean_absolute_difference_in_changes_between_members_as_percent_of_their_mean_size": 4.2}, "PBEsol against r²SCAN+rVV10": {"on_each_member's_sign": {"agree": 4, "disagree": 0}, "on_each_pair's_order": {"agree": 5, "disagree": 0, "too_close_to_tell": 1}, "mean_difference": -20.8, "mean_absolute_difference_as_percent_of_the_mean_size": 8.3, "mean_absolute_difference_in_changes_between_members_as_percent_of_their_mean_size": 5.7}, "LDA against r²SCAN+rVV10": {"on_each_member's_sign": {"agree": 4, "disagree": 0}, "on_each_pair's_order": {"agree": 5, "disagree": 1}, "mean_difference": -10.5, "mean_absolute_difference_as_percent_of_the_mean_size": 4.6, "mean_absolute_difference_in_changes_between_members_as_percent_of_their_mean_size": 12.7}}}]}